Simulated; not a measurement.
{"formula": "CsCuF5", "space_group": "Immm", "property": "refractive index and optical absorption", "method": {"name": "r²SCAN by independent particles, moved to HSE06's gap, without excitons, local fields, phonons or spin–orbit coupling", "program": "dft", "known_error": "We have no test on magnets, and in our tests on 54 other crystals with direct gaps over 1.2 eV, it missed the refractive index measured below the gap by 3% on average."}, "notes": ["The onsets share the error of HSE06's gap. In our tests on 44 magnetic insulators of 3d metals, HSE06 missed the measured gap, mostly an edge of absorption, by 0.7 eV on average, and was usually too wide.", "The remaining notes are on the crystal's structure and ground state.", "r²SCAN can choose the wrong magnetic order, or give one to a crystal that really has none."], "caution": "Some of these results are doubtful; see the notes after them.", "values": {"refractive_index_at_long_wavelengths": 2.15, "electronic_permittivity": 4.62, "refractive_index_at_589_nm": 2.72, "refractive_index_at_589_nm_by_polarisation": {"along a": 3.86, "along b": 1.91, "along c": 1.92}, "birefringence_at_long_wavelengths": 0.889, "birefringence_at_589_nm": 1.947, "abbe_number": null, "onset_of_direct_absorption_at_1_per_μm_eV": 2.6, "onset_above_band_gap_eV": 0.1, "onset_of_direct_absorption_at_10_per_μm_eV": 2.6, "direct_absorption_at_589_nm_per_μm": 0, "efficiency_of_an_ideal_solar_cell_0.5_μm_thick_by_direct_absorption_percent": 10.2}, "structure": {"cell": {"a": 3.919, "b": 6.86, "c": 8.436}, "sites": [["Cs", "2a", 0, 0, 0], ["Cu", "2c", 0.5, 0.5, 0], ["F", "2d", 0.5, 0, 0.5], ["F", "8l", 0, 0.1824, 0.3535]], "relaxed_in": "r²SCAN", "starting_structure": "a calculated one from the Alexandria database"}, "ground_state": {"method": "r²SCAN", "program": "dft", "energy_above_hull_meV_per_atom": 7, "magnetic_order": "antiferromagnetic"}, "notes_on_the_results": {"notes": ["Every transition is moved up by 1.81 eV, which makes the least direct gap 2.60 eV, as in HSE06. The band gap in HSE06 is 2.50 eV, and without phonons nothing is absorbed between the two.", "The transition across r²SCAN's least direct gap is allowed: its Kane energy 2|p|²/m is 1.29 eV, as a mean over polarisations (3.9 along a, 0.00 along b and 0.01 along c).", "Some polarisation reaches 1 per μm at 2.60 eV, and at 3.11 eV all of them do, a spread of 0.51 eV. By axis, it is first reached at 2.60 eV along a, 3.11 eV along b and 2.62 eV along c.", "Up to 10 eV, the mean ε₂, smoothed by 0.1 eV, has peaks of 19 at 2.7 eV, 3.1 at 4.2 eV and 5.5 at 5.9 eV.", "The mean index rises by 2.3822 from 656 to 486 nm, for an Abbe number of 0.7, which doesn't count, since the crystal absorbs at or near those wavelengths.", "Sunlight (AM1.5G) offers 6.2 mA/cm² above the band gap of 2.50 eV, of which a film 500 nm thick on a mirror, with no reflection at its front, absorbs 5.0 by direct transitions. With only the radiative loss of a perfect absorber with that gap, a film's efficiency would be 10.2%. That is as uncertain as the absorption near the edge.", "The shift exceeds the gap that it corrects, so the strength of the absorption near the edge is uncertain. Where that absorption is strong, the index is uncertain too, even at long wavelengths. In a magnet one shift for all transitions is crude, and those within an ion's own shell, which colour many such crystals, are missing.", "The remaining notes are on the crystal's structure and ground state.", "The crystal lies 7 meV per atom above another structure of this formula, one from our own calculations in space group P-1.", "Without a U, the gap in r²SCAN of a compound with moments on an open d shell can be several times too narrow."]}, "run_times": {"this_property": ["HSE06 single point with band energies (14 atoms, 36 k-points, bands at 12 k-points, spin-polarised): 29 s on 16 vCPUs (AMD EPYC).", "r²SCAN single point with independent-particle optics (14 atoms, 192 k-points, 96-point k-mesh for the optics, 110 bands, k·p interpolation between the k-points, spin-polarised): 58 s on 16 vCPUs (Intel Xeon).", "r²SCAN single point with independent-particle optics (14 atoms, 192 k-points, 1 k-point for the optics, 19 empty bands, spin-polarised): 28 s on 16 vCPUs (Intel Xeon).", "Together these used 31 vCPU-minutes."]}}